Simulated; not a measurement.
{"formula": "Zr3RhAl3Ge2", "space_group": "P-62m", "property": "plasma frequency and Fermi velocity", "method": {"name": "r²SCAN", "program": "The DFT code and BoltzTraP2 26.3.1", "known_error": "In our tests on 28 metals, its plasma frequencies missed the measured ones by 13% in the median and were mostly too high, most of all in the magnets Fe and FeSn, at 1.7 and 2.6 times the measured."}, "notes": ["BoltzTraP2 interpolated the bands from 288 irreducible k-points. The sums over the Fermi surface are at 300 K, without spin–orbit coupling. The plasma frequency is Drude's, unscreened. All electrons are taken to have one mean free path λ, which isn't calculated. Correlations that make electrons heavier are left out."], "values": {"plasma_frequency_eV": 2.65, "rms_fermi_velocity_1e5_m_per_s": 2.86, "resistivity_times_mean_free_path_1e-16_ohm_m2": 24.9, "lowest_plasma_frequency_eV": 1.8, "highest_plasma_frequency_eV": 2.98, "resistivity_times_mean_free_path_along_best_axis_1e-16_ohm_m2": 20.3, "resistivity_times_mean_free_path_along_worst_axis_1e-16_ohm_m2": 45.1}, "structure": {"cell": {"a": 6.685, "c": 4.014}, "sites": [["Zr", "3f", 0.4217, 0, 0], ["Rh", "1a", 0, 0, 0], ["Al", "3g", 0.7638, 0, 0.5], ["Ge", "2d", "1/3", "2/3", 0.5]], "relaxed_in": "r²SCAN", "starting_structure": "a calculated one from the Alexandria database"}, "ground_state": {"method": "r²SCAN", "program": "dft", "energy_above_hull_meV_per_atom": 82, "magnetic_order": "none"}, "notes_on_the_results": {"notes": ["The plasma frequency is 2.98 eV in the ab plane and 1.80 along c, with a root mean square of 2.65. On their own k-mesh, these sums have 0.57 states per eV and atom at the Fermi level.", "The resistivity times λ is 20.3 × 10⁻¹⁶ Ω m² in the ab plane and 45.1 along c, with a harmonic mean of 24.9."]}, "run_times": {"this_property": ["r²SCAN single point with band energies, 2 runs (9 atoms, 360 k-points): 17 s (bands at 56 k-points) and 23 s (bands at 126 k-points) on 4 vCPUs (AMD EPYC).", "r²SCAN single point with band energies, 3 runs (9 atoms, 360 k-points): from 11 s (bands at 288 k-points) to 16 s (bands at 320 k-points) on 16 vCPUs (AMD EPYC), summing to 42 s.", "BoltzTraP2, band interpolation and Boltzmann transport, 3 runs (9 atoms, 4 bands): from 3 s (126 irreducible k-points) to 5 s (288 irreducible k-points) on 4 vCPUs (AMD EPYC), summing to 12 s.", "Together these used 15 vCPU-minutes."]}}